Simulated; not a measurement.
{"formula": "Cs3InP2", "space_group": "P-1", "property": "relaxed structure and formation energy", "method": {"name": "r²SCAN+rVV10", "program": "dft"}, "notes": ["A learned potential took the relaxation's first steps, and DFT finished it. No distortion of lower symmetry was looked for, except any that an order of spins or orbitals brings, so the crystal may be unstable against one.", "The hull is built from a list of measured and predicted phases of these elements, in the same method. Most of those were relaxed by a learned potential and then loosely by DFT, which in a few left the potential's cell as it was.", "A label such as Cs1 counts that element's sites, in the structure's order.", "The formation energy is relative to bcc Cs, fcc In and black P (measured enthalpies usually start from red P or else from white P, which lies higher)."], "caution": "Some of these results are doubtful; see the notes after them.", "values": {"formation_energy_eV_per_atom": -0.544, "energy_above_hull_meV_per_atom": 0, "cohesive_energy_eV_per_atom": 2.56, "band_gap_eV": 1.08, "gap_is_direct": true, "least_direct_gap_eV": 1.08, "density_g_per_cm3": 4.25, "volume_Å3_per_atom": 37.52, "magnetic_order": "none", "dimensions_of_bonding": 3, "is_polar": false, "nearest_neighbours_Å": {"In–P": 2.42, "Cs–P": 3.38}, "neighbours": {"Cs1": "4 P at 3.49 to 3.88 Å, 2 Cs at 3.62 and 3.88 Å and 1 In at 3.77 Å [CsP₄, with angles of 73 to 123°; 1 more P at 4.65 Å]", "Cs2": "5 P at 3.46 to 4.26 Å, 5 Cs at 4.01 to 4.16 Å and 2 In at 4.04 and 4.15 Å", "Cs3": "6 P at 3.54 to 4.02 Å, 3 In (1 at 3.66, 1 at 3.76 and 1 at 4.02 Å) and 3 Cs (1 at 3.85, 1 at 3.87 and 1 at 3.96 Å)", "Cs4": "4 P at 3.46 to 3.86 Å and 1 Cs at 3.77 Å [CsP₄, with angles of 79 to 169°]", "Cs5": "4 P at 3.53 to 3.97 Å, 2 In at 3.76 and 3.95 Å and 1 Cs at 3.98 Å [CsP₄, with angles of 72 to 142°; 1 more P at 4.63 Å]", "Cs6": "5 P at 3.55 to 4.27 Å and 4 Cs at 3.82 to 4.21 Å", "Cs7": "4 P at 3.38 to 3.71 Å and 1 Cs at 3.61 Å [CsP₄, with angles of 81 to 117°]", "Cs8": "4 P at 3.45 to 3.71 Å [CsP₄, with angles of 79 to 138°]", "Cs9": "4 P at 3.53 to 3.94 Å and 2 In at 3.80 and 3.84 Å [CsP₄, with angles of 74 to 154°]", "Cs10": "4 P at 3.53 to 3.85 Å [CsP₄, with angles of 76 to 128°]", "Cs11": "5 P at 3.64 to 4.09 Å, 4 Cs at 3.79 to 3.99 Å and 2 In at 3.92 and 3.97 Å [2 more P at 4.47 to 4.57 Å]", "Cs12": "6 P at 3.47 to 3.97 Å, 3 In (1 at 3.59, 1 at 3.77 and 1 at 3.89 Å) and 6 Cs at 3.61 to 4.14 Å", "In1 and In3": "3 P at 2.42 to 2.61 Å [distorted InP₃ trigonal plane]", "In2 and In4": "4 P at 2.62 to 2.69 Å [InP₄ tetrahedron, angles 97 to 118°]", "P1 and P8": "2 In at 2.54 to 2.61 Å (79 to 80° apart) and 6 Cs at 3.48 to 3.94 Å", "P2, P4, P5 and P7": "2 In at 2.62 to 2.69 Å (78 to 83° apart) and 7 Cs at 3.38 to 4.27 Å", "P3": "1 In at 2.44 Å and 8 Cs at 3.71 to 4.26 Å", "P6": "1 In at 2.42 Å and 7 Cs at 3.46 to 3.98 Å"}, "shortest_distances_of_other_pairs_Å": {"In–In": 3.26}, "lowest_mixture_of_other_formulas": [{"formula": "Cs6InP3", "space_group": "P2_1/m", "share_of_atoms": 0.556, "formation_energy_eV_per_atom": -0.516, "structure_is_by_analogy": true}, {"formula": "Cs3In2P3", "space_group": "P2_1/m", "share_of_atoms": 0.444, "formation_energy_eV_per_atom": -0.556, "structure_is_by_analogy": true}], "energy_above_that_mixture_meV_per_atom": -10}, "measured": ["Measured: volume 38.09 Å³/atom (diffraction)."], "structure": {"cell": {"a": 9.591, "b": 12.799, "c": 15.792, "alpha": 81.33, "beta": 81.81, "gamma": 70.79}, "sites": [["Cs", "2i", 0.0179, 0.1354, 0.4597], ["Cs", "2i", 0.0368, 0.1495, 0.9099], ["Cs", "2i", 0.0816, 0.5172, 0.1914], ["Cs", "2i", 0.1, 0.168, 0.1848], ["Cs", "2i", 0.2404, 0.2758, 0.6441], ["Cs", "2i", 0.2532, 0.8331, 0.265], ["Cs", "2i", 0.2674, 0.8165, 0.885], ["Cs", "2i", 0.2892, 0.5449, 0.7551], ["Cs", "2i", 0.3531, 0.2649, 0.3257], ["Cs", "2i", 0.3878, 0.6662, 0.5178], ["Cs", "2i", 0.4256, 0.5996, 0.0852], ["Cs", "2i", 0.4584, 0.0156, 0.7985], ["In", "2i", 0.1385, 0.5257, 0.4375], ["In", "2i", 0.1679, 0.3958, 0.9874], ["In", "2i", 0.3621, 0.9891, 0.5734], ["In", "2i", 0.4199, 0.1459, 0.9906], ["P", "2i", 0.037, 0.5797, 0.588], ["P", "2i", 0.103, 0.613, 0.9618], ["P", "2i", 0.1523, 0.9892, 0.6806], ["P", "2i", 0.3061, 0.2837, 0.8573], ["P", "2i", 0.3041, 0.9788, 0.0396], ["P", "2i", 0.3499, 0.5448, 0.3398], ["P", "2i", 0.3643, 0.2956, 0.0994], ["P", "2i", 0.4053, 0.9521, 0.417]], "relaxed_in": "r²SCAN+rVV10", "before_relaxation": {"source": "a calculated one from the Materials Project", "space_group": "P-1", "cell": {"a": 9.761, "b": 12.996, "c": 15.98, "alpha": 81.06, "beta": 81.41, "gamma": 70.54}, "sites": [["Cs", "2i", 0.0235, 0.1344, 0.4586], ["Cs", "2i", 0.0379, 0.1478, 0.914], ["Cs", "2i", 0.088, 0.5161, 0.1894], ["Cs", "2i", 0.0947, 0.1658, 0.1805], ["Cs", "2i", 0.2297, 0.2709, 0.6454], ["Cs", "2i", 0.261, 0.8307, 0.2653], ["Cs", "2i", 0.2791, 0.8084, 0.8843], ["Cs", "2i", 0.2859, 0.5375, 0.752], ["Cs", "2i", 0.3521, 0.2661, 0.3246], ["Cs", "2i", 0.3872, 0.6665, 0.5162], ["Cs", "2i", 0.4373, 0.6007, 0.0849], ["Cs", "2i", 0.4572, 0.0148, 0.7992], ["In", "2i", 0.1396, 0.5234, 0.438], ["In", "2i", 0.1636, 0.3942, 0.9873], ["In", "2i", 0.3643, 0.9863, 0.5728], ["In", "2i", 0.4167, 0.1443, 0.9906], ["P", "2i", 0.0346, 0.5791, 0.5863], ["P", "2i", 0.1069, 0.609, 0.9613], ["P", "2i", 0.1581, 0.9823, 0.6792], ["P", "2i", 0.3014, 0.2813, 0.859], ["P", "2i", 0.3088, 0.9756, 0.0388], ["P", "2i", 0.3488, 0.5426, 0.341], ["P", "2i", 0.356, 0.2922, 0.0983], ["P", "2i", 0.4111, 0.9511, 0.4174]]}}, "notes_on_the_results": {"notes": ["Through their 3 P, In1 and In3 each share an edge with 1 In. Through their 4 P, In2 and In4 each share edges with 2 In. That count leaves out Cs.", "Another structure of this formula, one built by analogy with a form of K₃InP₂, in space group Ibam, lies 3 meV per atom above the crystal, which counts as a tie, and has nearly the same volume.", "The relaxed crystal is itself among the listed phases, one from the Materials Project, and the Materials Project or the COD lists a sample in its space group.", "No moments survive from a start with parallel spins.", "The band gap is direct, at Γ. The valence bands are as high at the zone-boundary point k = (0, 0, 0.5), to within 0.01 eV. Here k is in the reciprocal axes of the conventional cell.", "At its size, the gap in r²SCAN+rVV10 is typically 20 to 40% too narrow, by our tests, and can be under half the real one."], "on_the_method": {"known_error": "On compounds with a large volume per atom in our tests, it missed measured formation enthalpies by 0.06 eV per atom and volumes by 1.7% on average. Its competing phases and elements may have used any of our builds. Put on one zero, their energies agreed within 0.13 meV per atom in nine of ten, but about one magnetic run in fifty ended in another state."}}, "run_times": {"relaxation_and_ground_state": ["The learned potential PET-MAD, first guess at the structure, which DFT may not use (48 atoms): 15 s on 4 vCPUs (AMD EPYC).", "r²SCAN+rVV10 single point (48 atoms, 8 k-points, spin-polarised): 27 s on 16 vCPUs (AMD EPYC).", "r²SCAN+rVV10 relaxation, 2 runs (48 atoms): 33 s (24 k-points, 2 steps) and 61 s (12 k-points, 8 steps) on 16 vCPUs.", "r²SCAN+rVV10 single point with band energies, 2 runs (48 atoms, 8 k-points): 52 s (bands at 29 k-points) and 72 s (bands at 60 k-points) on 16 vCPUs (AMD EPYC).", "Together these used 66 vCPU-minutes."]}}